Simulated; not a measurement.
{"formula": "DyGaO3", "space_group": "Pnma", "property": "relaxed structure and formation energy", "method": {"name": "r²SCAN", "program": "our DFT code", "known_error": "On compounds of trivalent lanthanides with 4f in the core in our tests, it missed measured volumes by 1.5% and five formation enthalpies by 0.1 eV per atom on average. Its competing phases and elements may have used any of our builds. Put on one zero, their energies agreed within 0.13 meV per atom in nine of ten, but about one magnetic run in fifty ended in another state."}, "notes": ["A learned potential took the relaxation's first steps, and DFT finished it. No distortion of lower symmetry was looked for, except any that an order of spins or orbitals brings, so the crystal may be unstable against one.", "The hull is built from a list of measured and predicted phases of these elements, in the same method. Most of those were relaxed by a learned potential and then loosely by DFT, which in a few left the potential's cell as it was.", "A label such as O1 counts that element's sites, in the structure's order.", "Dy is calculated as trivalent, with its 4f electrons held in the core, so their moment and levels are left out. Its PAW file is pslibrary's, regenerated with an added f projector that was set by agreement with VASP.", "Holding 4f in the core leaves false steps in formation energy from one lanthanide to the next. In our tests against measurement, and relative to La₂O₃, the sesquioxides in plain r²SCAN are bound too weakly by 0.4 eV for each Pr, 0.25 for Nd and 0.1 for Sm, and too strongly by up to 0.1 for Tb to Er and 0.2 for Tm. Gd's and Lu's, with 4f in the valence, are 0.15 and 0.2 too weak on that scale. The steps are smaller in alloys. The energy above the hull mostly cancels these steps. A frozen 4f shell overstates the lanthanides' contraction. In our r²SCAN tests against measured cells, insulators' volumes were typically 2% too large with Pr or Nd and 1 to 2% too small with Dy to Tm, against 0.5% too large with Y, La or Lu.", "The gap in r²SCAN is usually too narrow, but the 4f levels that are left out, above all Pr's and Tb's, can really lie inside a wide gap, and make the real one narrower still."], "structure": {"cell": {"a": 5.532, "b": 7.537, "c": 5.244}, "sites": [["Dy", "4c", 0.0678, 0.25, 0.4814], ["Ga", "4a", 0, 0, 0], ["O", "4c", 0.4657, 0.25, 0.6061], ["O", "8d", 0.1969, 0.5545, 0.6953]], "relaxed_in": "r²SCAN", "before_relaxation": {"source": "a calculated one from the Materials Project", "space_group": "Pnma", "cell": {"a": 5.597, "b": 7.639, "c": 5.307}, "sites": [["Dy", "4c", 0.0677, 0.25, 0.4816], ["Ga", "4a", 0, 0, 0], ["O", "4c", 0.4626, 0.25, 0.6096], ["O", "8d", 0.1955, 0.5561, 0.6943]]}}, "values": {"formation_energy_eV_per_atom": -3.03, "energy_above_hull_meV_per_atom": 25, "band_gap_eV": 4.78, "gap_is_direct": true, "least_direct_gap_eV": 4.78, "density_g_per_cm3": 8.51, "volume_Å3_per_atom": 10.93, "magnetic_order_without_4f_moments": "none", "dimensions_of_bonding": 3, "is_polar": false, "nearest_neighbours_Å": {"Ga–O": 1.97, "Dy–O": 2.24}, "neighbours": {"Dy": "8 O at 2.24 to 2.65 Å [1 more O at 3.13 Å]", "Ga": "6 O (2 at 1.97, 2 at 1.98 and 2 at 2.01 Å) [GaO₆ octahedron]", "O1": "2 Ga at 1.97 Å (145° apart) and 2 Dy at 2.24 and 2.30 Å", "O2": "2 Ga at 1.98 and 2.01 Å (146° apart) and 3 Dy (1 at 2.27, 1 at 2.47 and 1 at 2.65 Å)"}, "shortest_distances_of_other_pairs_Å": {"Dy–Ga": 3.05, "Dy–Dy": 3.68, "Ga–Ga": 3.77}, "lowest_mixture_of_other_formulas": [{"formula": "Dy3Ga5O12", "space_group": "Ia-3d", "share_of_atoms": 0.667, "formation_energy_eV_per_atom": -2.84, "structure_is_from": "the Materials Project"}, {"formula": "Dy3GaO6", "space_group": "Cmc2_1", "share_of_atoms": 0.333, "formation_energy_eV_per_atom": -3.486, "structure_is_from": "the Materials Project"}], "energy_above_that_mixture_meV_per_atom": 25}, "notes_on_the_results": {"notes": ["Through its 8 O, Dy shares faces with 2 Ga, edges with 4 Dy and 4 Ga, and corners with 6 Dy and 2 Ga. Through its 6 O, Ga shares faces with 2 Dy, edges with 4 Dy, and corners with 2 Dy and 6 Ga (Ga–O–Ga 145 to 146°).", "The formation energy is relative to hcp Dy (taken without spin, though weak 5d moments would lower that metal by about 20 meV per atom in r²SCAN with 4f frozen), α-Ga and O₂ molecules.", "Another structure of this formula, one from the Materials Project in space group P6_3cm, lies 13 meV per atom above the crystal.", "The relaxed crystal is itself among the listed phases, one from the Materials Project, and the Materials Project or the COD lists a sample in its space group.", "No moments survive from a start with parallel spins.", "The band gap is direct, at Γ."]}, "run_times": {"relaxation_and_ground_state": ["The learned potential PET-OMat, first guess at the structure, which DFT may not use (20 atoms): 8 s on 4 vCPUs (Intel Xeon).", "Our DFT code, r²SCAN single point, 2 runs (20 atoms): 16 s (54 k-points, spin-polarised) and 31 s (200 k-points) on 4 vCPUs (AMD EPYC).", "Our DFT code, r²SCAN relaxation (20 atoms, 54 k-points, 6 steps): 9 s on 16 vCPUs (AMD EPYC).", "Our DFT code, r²SCAN single point with band energies (20 atoms, 54 k-points, bands at 72 k-points): 11 s on 16 vCPUs (AMD EPYC).", "Our DFT code, r²SCAN single point with band energies (20 atoms, 54 k-points, bands at 4 k-points): 12 s on 4 vCPUs (AMD EPYC).", "Together these used 9.8 vCPU-minutes."]}}